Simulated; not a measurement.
{"material": "perovskite BaTiO₃ with 1 Ce for Ti in 8 formula units, stress-free", "wanted": "its permittivity, soft modes and gap, as a capacitor's dielectric", "series": ["perovskite BaTiO₃ with 1 M for Ti in 8 formula units, stress-free: M changes", "perovskite ATiO₃ with 1 Ce for Ti in 8 formula units, stress-free: A changes", "perovskite BaMO₃ with 1 Ce for M in 8 formula units, stress-free: M changes"], "method": "Plane-wave PAW DFT in VASP 6.6.1 (a patched build, r10), at 0 K and without spin, in a neutral periodic cell, Ba₈Ti₇CeO₂₄. It has a cutoff of 600 eV, mostly the GW potentials, a correction for Pulay stress, and 8 k-points, moved a quarter of a step off Γ. The learned potential PET-MAD searched for distortions from 34 shaken starts, and PBEsol relaxed its lowest 3 minima and went on from the lowest. Each functional relaxed the atoms and the lattice itself, and went on downhill wherever a vibration at Γ was unstable, alone or with a strain, whose stiffness was taken from the learned potential. So only distortions with this cell's period were tried. Force constants are by central differences: along all 117 directions in PBEsol, and along the soft and polar ones (15 in r²SCAN+rVV10 and 15 in the LDA) in the others, with PBEsol's between the rest. Optical permittivities and Born charges are by perturbation theory, which VASP doesn't have for meta-GGAs. So each permittivity that is labelled r²SCAN+rVV10 has that functional's structure and forces, but PBEsol's optical part and Born charges on that structure. For fields of 1 MV/cm, the atoms are relaxed at fixed strain under the field's forces on their zero-field Born charges, with the symmetry that the field leaves. Gaps are on a finer mesh through Γ. A hybrid's is for the r²SCAN+rVV10 structure, as PBEsol's gap there plus the hybrid's change from it on a coarse mesh. The dielectric-dependent hybrid is PBE0 with its share of exact exchange set to 1 over PBEsol's mean optical permittivity there.", "definitions": "Permittivities are relative and at fixed strain, for one domain with classical ions at 0 K, and have no part from moving walls, hopping defects or carriers. a, b and c are the conventional axes of the ideal perovskite structure, as this cell deforms them. Where it shears them, values along a, b and c are along the three perpendicular directions that lie nearest to them. A mean is a third of the trace. A numerical range is for every force constant being 0.1 eV/Å² stiffer or softer, and a permittivity is given as over a value where a direction that carries a dipole is too flat to resolve. The permittivity between two fields is the change in electric displacement over the change in field, each applied to the relaxed cell. An axis's soft mode is the lowest transverse vibration that gives at least a tenth of the ions' permittivity along it, or else the one that gives most. Where several give about a tenth, a slight change in the forces can change which that is. A negative frequency is an imaginary one. A polar distortion is one that allows a polarisation which the ions on their ideal sites wouldn't, and may be only a dopant's off-centring. Shifts are from the nearest ideal sites, less the anions' mean shift. Their polarisation has no part from the electrons, and includes that of the atoms that move around a dopant or vacancy, which isn't ferroelectricity. Space groups hold within 0.012 Å, and coordinations are Hoppe's effective ones. A cell's framework is the bonds of the cations on Ti's sites, up to 1.3 times each one's mean length. The cell counts as its phase while it keeps most of the ideal framework's bonds, gains few others, and keeps roughly its shape, so it may be tilted, distorted, or rebuilt around a dopant.", "known_errors": ["Against measurements, where the first method is judged by marks that were set beforehand. In these checks alone, a cell with any polar distortion counts as having a 1/ε of 0, since none of the measured crystals is ferroelectric.", "1/ε of titanates and KTaO₃ at room temperature, in r²SCAN+rVV10, PBEsol and the LDA: 5 values are off by a mean 46%, 61% and 32%, or with signs −43%, −61% and −12% (mark 20%). That misses. Scored again afterwards, with each polar cell's own permittivity: 5 values are off by a mean 36%, 42% and 32%, or with signs −33%, −41% and −12%.", "1/ε of rutile, titanates and BaZrO₃ under 50 K, in r²SCAN+rVV10, PBEsol and the LDA: 6 values are off by a mean 32%, 49% and 31%, or with signs −27%, −49% and −2.7% (mark 20%). That misses.", "1/ε between undoped oxides or their axes, in r²SCAN+rVV10, PBEsol and the LDA: 20 changes are off by 23%, 24% and 26% of their mean size (mark 50%); the sign is right in 20, 20 and 20 of 20 (mark 80%). That passes. Scored again afterwards, with each polar cell's own permittivity: 20 changes are off by 24%, 26% and 26% of their mean size; the sign is right in 20, 19 and 20 of 20.", "1/ε with doping or alloying, in rutile, perovskites and MgO, where Al in rutile has only a sign, in r²SCAN+rVV10, PBEsol and the LDA: 7 changes are off by 132%, 122% and 136% of their mean size (mark 50%); the sign is right in 8, 5 and 7 of 10 (mark 80%). That misses. Scored again afterwards, with each polar cell's own permittivity: 7 changes are off by 62%, 72% and 63% of their mean size; the sign is right in 8, 6 and 7 of 10.", "Whether a crystal, alloy or strained film is ferroelectric when cold, in r²SCAN+rVV10, PBEsol and the LDA: it's right in 17, 15 and 17 of 19 (mark 80%). That passes.", "SrTiO₃'s permittivity between ±1 MV/cm at room temperature, from a fit that is probably extrapolated, and which of two directions in rutile a field lowers more, in r²SCAN+rVV10, PBEsol and the LDA: 1 value is off by 39%, 54% and 17%, or with signs 39%, 54% and 17% (mark 30%); the sign is right in 1, 1 and 1 of 1 (mark 100%). That misses.", "Undoped oxides' soft modes at room temperature, in r²SCAN+rVV10, PBEsol and the LDA: 11 values are off by a mean 17%, 27% and 15%, or with signs −14%, −27% and −9% (mark 15%). That misses.", "Undoped oxides' lattice constants at room temperature, in r²SCAN+rVV10, PBEsol and the LDA: 12 values are off by a mean 0.2%, 0.3% and 1.2%, or with signs −0.2%, −0.3% and −1.2% (mark 0.5%). That passes.", "Undoped oxides' optical permittivity, which for the first method is PBEsol's on its structure, in r²SCAN+rVV10, PBEsol and the LDA: 7 values are off by a mean 15%, 16% and 15%, or with signs 15%, 16% and 15% (mark 10%). That misses.", "Undoped oxides' gaps, mostly optical ones, in HSE06, the dielectric-dependent hybrid, r²SCAN+rVV10, PBEsol and the LDA: 18 values are off by a mean 8%, 6%, 29%, 42% and 40%, or with signs −2.6%, 3.0%, −29%, −42% and −40% (mark 10%); 11 changes are off by 38%, 20%, 38%, 48% and 43% of their mean size (mark 50%); the sign is right in 10, 11, 10, 9 and 10 of 11 (mark 80%). That passes.", "A ferroelectric cell's permittivity is that of one frozen domain. So a dopant or strain that makes it more polar can lower it here, and yet raise it at room temperature, by bringing the Curie point nearer. No such permittivity has a check against measurements.", "A finer k-mesh moved a soft mode's force constant by up to 0.1 eV/Å² in rutile, anatase and SrTiO₃, which is about 3% of a permittivity of 100, and 30% of one of 1,000. Equivalent axes can differ by as much. Four cases were repeated whole on finer meshes, which moved their gaps by under 1%.", "In the first 63 repeats in Quantum ESPRESSO, with other potentials, PBEsol's 1/ε differed by a median 3%. Soft crystals differed more: KTaO₃'s permittivity was about 330 here and 2,500 there, and BaO's 109 and 75.", "A doped cell is one arrangement, and not an average over them. So the arrangement, and the cell's shape, can decide the sign of a change, and of a trend with the share.", "The learned potential slightly favours polar forms. Of the first 135 cells that were searched again from another seed, two ended lower, by 1 and 4 meV per formula unit. "], "doubts": ["Some of these results are doubtful; see the notes after them."], "static_permittivity_along_a_b_c": {"r²SCAN+rVV10": [30.8, 30.8, 30.8], "PBEsol": [33.9, 33.9, 33.9], "LDA": [39.2, 39.2, 39.2]}, "mean_static_permittivity": {"r²SCAN+rVV10": 30.8, "PBEsol": 33.9, "LDA": 39.2}, "principal_static_permittivities": {"r²SCAN+rVV10": [22.6, 35.0, 35.0], "PBEsol": [24.8, 38.5, 38.5], "LDA": [28.0, 44.9, 44.9]}, "optical_permittivity_along_a_b_c": {"PBEsol on the r²SCAN+rVV10 structure": [5.58, 5.58, 5.58], "PBEsol": [5.61, 5.61, 5.61], "LDA": [5.76, 5.76, 5.76]}, "along c (the most polarisable axis in PBEsol)": {"static_permittivity's_numerical_range": {"r²SCAN+rVV10": [30.4, 31.3], "PBEsol": [33.3, 34.5], "LDA": [38.5, 40.1]}, "permittivity_between_fields_of_±1_MV_per_cm": {"r²SCAN+rVV10": 31.3, "PBEsol": 34.4, "LDA": 42.6}, "polarisation_gained_in_each_field_uC_per_cm2": {"r²SCAN+rVV10": [2.53, 2.83], "PBEsol": [2.77, 3.15], "LDA": [3.1, 4.27]}, "energy_stored_in_each_field_J_per_cm3": {"r²SCAN+rVV10": [1.24, 1.45], "PBEsol": [1.37, 1.62], "LDA": [1.51, 2.35]}}, "soft_mode_along_a_b_c_per_cm": {"r²SCAN+rVV10": [161, 161, 161], "PBEsol": [150, 150, 150], "LDA": [156, 156, 156]}, "its_share_of_the_ions'_permittivity": {"r²SCAN+rVV10": [0.22, 0.22, 0.22], "PBEsol": [0.23, 0.23, 0.23], "LDA": [0.27, 0.27, 0.27]}, "the_cell's_lowest_and_highest_optical_vibration_per_cm": {"PBEsol": [80, 793]}, "gap_eV": {"r²SCAN+rVV10": 2.44, "PBEsol": 2.26, "LDA": 2.36, "HSE06": 4.11, "dielectric-dependent hybrid": 4.08}, "dielectric-dependent_hybrid's_share_of_exact_exchange": 0.179, "space_group": {"r²SCAN+rVV10": "R3m, with a polar distortion", "PBEsol": "R3m, with a polar distortion", "LDA": "R3m, with a polar distortion"}, "a_b_c_A": {"r²SCAN+rVV10": [4.073, 4.073, 4.073], "PBEsol": [4.059, 4.059, 4.059], "LDA": [4.016, 4.016, 4.016]}, "angles_deg": {"r²SCAN+rVV10": [90.2, 90.2, 89.8], "PBEsol": [90.2, 90.2, 89.8], "LDA": [90.2, 90.2, 89.8]}, "volume_per_formula_unit_A3": {"r²SCAN+rVV10": 67.58, "PBEsol": 66.86, "LDA": 64.79}, "mean_polar_shift_of_Ti_along_a_b_c_A": {"r²SCAN+rVV10": [-0.133, -0.133, 0.133], "PBEsol": [-0.133, -0.133, 0.133], "LDA": [-0.117, -0.117, 0.117]}, "polarisation_of_the_ions'_shifts_by_formal_charges_uC_per_cm2": {"r²SCAN+rVV10": 25.9, "PBEsol": 26.5, "LDA": 24.1}, "mean_angle_at_the_anions_that_join_octahedra_deg": {"r²SCAN+rVV10": 170.8, "PBEsol": 170.6, "LDA": 171.5}, "what_explains_them_in_r²SCAN+rVV10": {"by_element": {"Ba": {"mean_bond_A": 2.871, "shortest_bond_A": 2.752, "coordination": 11.7, "largest_shift_A": 0.19, "mean_PBEsol_born_charge_along_a_b_c_e": [2.79, 2.79, 2.79]}, "Ti": {"mean_bond_A": 1.917, "shortest_bond_A": 1.837, "coordination": 4.6, "largest_shift_A": 0.25, "mean_PBEsol_born_charge_along_a_b_c_e": [5.71, 5.71, 5.71]}, "Ce": {"mean_bond_A": 2.193, "shortest_bond_A": 2.183, "coordination": 6.0, "largest_shift_A": 0.06, "mean_PBEsol_born_charge_along_a_b_c_e": [6.23, 6.23, 6.23]}, "O": {"largest_shift_A": 0.18, "mean_PBEsol_born_charge_along_a_b_c_e": [-2.85, -2.85, -2.85]}}, "framework's_bonds": {"ideal": 48, "lost": 0, "new": 0}, "valence_edge": {"over_the_mean_potential_at_the_oxygen_cores_eV": 122.01, "elements'_shares": {"O": 0.99}}, "conduction_edge": {"over_the_mean_potential_at_the_oxygen_cores_eV": 124.45, "elements'_shares": {"Ce": 0.99}}}, "changes": {"from": "perovskite BaTiO₃, stress-free", "1000 over the mean static permittivity": {"r²SCAN+rVV10": 11.9, "PBEsol": 11.6, "LDA": 14.3, "methods_agree_on_the_sign": "yes"}, "the permittivity between fields of ±1 MV/cm along the most polarisable axis": {"r²SCAN+rVV10": -22.1, "PBEsol": -32.0, "LDA": -216.4, "methods_agree_on_the_sign": "yes"}, "the gap, in eV": {"r²SCAN+rVV10": -0.31, "PBEsol": -0.06, "LDA": 0.23, "HSE06": 0.24, "dielectric-dependent hybrid": 0.2, "methods_agree_on_the_sign": "no"}}, "r²SCAN+rVV10_structure": {"cell_A": [[8.146, 0.017, -0.017], [0.017, 8.146, -0.017], [-0.017, -0.017, 8.146]], "fractional_positions": {"Ba": "0.9913 0.9913 0.0087; 0.9914 0.9914 0.5003; 0.9914 0.4997 0.0086; 0.9907 0.5003 0.4997; 0.4997 0.9914 0.0086; 0.5003 0.9907 0.4997; 0.5003 0.5003 0.0093; 0.5013 0.5013 0.4987", "Ti": "0.2334 0.2334 0.2499; 0.2369 0.7377 0.2623; 0.2334 0.7501 0.7666; 0.7377 0.2369 0.2623; 0.7501 0.2334 0.7666; 0.7400 0.7400 0.2600; 0.7377 0.7377 0.7631", "Ce": "0.2504 0.2504 0.7496", "O": "0.2574 0.2574 0.0174; 0.0059 0.2506 0.2469; 0.2506 0.0059 0.2469; 0.2578 0.2578 0.4794; 0.9826 0.2574 0.7426; 0.2574 0.9826 0.7426; 0.2506 0.7531 0.9941; 0.0049 0.7530 0.2470; 0.2510 0.5130 0.2468; 0.2510 0.7532 0.4870; 0.0059 0.7531 0.7494; 0.2578 0.5206 0.7422; 0.7531 0.2506 0.9941; 0.5130 0.2510 0.2468; 0.7530 0.0049 0.2470; 0.7532 0.2510 0.4870; 0.5206 0.2578 0.7422; 0.7531 0.0059 0.7494; 0.7530 0.7530 0.9951; 0.5099 0.7531 0.2469; 0.7531 0.5099 0.2469; 0.7531 0.7531 0.4901; 0.5130 0.7532 0.7490; 0.7532 0.5130 0.7490"}}, "notes_on_the_results": {"doubts": ["In r²SCAN+rVV10, PBEsol and the LDA the cell is polar, so its permittivity may be a frozen ferroelectric's, and far from that at room temperature."]}, "run_times": ["a search with the learned potential PET-MAD (40 atoms): 154 s on 16 vCPUs (Intel Xeon).", "PBEsol relaxation in VASP, 4 runs (40 atoms): 427 to 1,048 s each on 32 vCPUs (AMD EPYC).", "PBEsol forces on displaced atoms in VASP, 3 runs (40 atoms): 2,136 to 3,548 s each on 32 vCPUs (AMD EPYC, Intel Xeon).", "r²SCAN+rVV10 relaxation in VASP, 2 runs (40 atoms): 1,270 to 2,269 s each on 32 vCPUs (AMD EPYC).", "PBEsol permittivity and Born charges by perturbation theory in VASP, 2 runs (40 atoms): 1,838 to 2,705 s each on 32 vCPUs (AMD EPYC).", "r²SCAN+rVV10 forces on displaced atoms in VASP, 3 runs (40 atoms): 1,439 to 2,533 s each on 32 vCPUs (AMD EPYC).", "r²SCAN+rVV10 relaxation under constant forces in VASP, 2 runs (40 atoms): 1,583 to 1,972 s each on 32 vCPUs (AMD EPYC).", "r²SCAN+rVV10 levels on a fine mesh in VASP (40 atoms): 1,720 s on 32 vCPUs (AMD EPYC).", "PBEsol relaxation under constant forces in VASP, 2 runs (40 atoms): 539 to 588 s each on 32 vCPUs (AMD EPYC).", "PBEsol levels on a fine mesh in VASP, 2 runs (40 atoms): 1,306 to 1,484 s each on 32 vCPUs (AMD EPYC).", "LDA relaxation in VASP (40 atoms): 728 s on 32 vCPUs (AMD EPYC).", "LDA forces on displaced atoms in VASP (40 atoms): 1,822 s on 32 vCPUs (AMD EPYC).", "LDA permittivity and Born charges by perturbation theory in VASP (40 atoms): 2,930 s on 32 vCPUs (AMD EPYC).", "LDA relaxation under constant forces in VASP, 2 runs (40 atoms): 485 to 850 s each on 32 vCPUs (AMD EPYC, Intel Xeon).", "LDA levels on a fine mesh in VASP (40 atoms): 694 s on 32 vCPUs (AMD EPYC).", "HSE06 single point in VASP (40 atoms): 1,201 s on 32 vCPUs (AMD EPYC).", "dielectric-dependent hybrid single point in VASP (40 atoms): 914 s on 32 vCPUs (AMD EPYC)."]}